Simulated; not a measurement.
{"formula": "TiRhZnIn", "space_group": "F-43m", "property": "relaxed structure and formation energy", "method": {"name": "r²SCAN", "program": "dft", "known_error": "On alloys and other crystals with few anions or none in our tests, it missed measured formation enthalpies by 0.05 eV per atom and volumes by 1.5% on average. Its competing phases and elements may have used any of our builds. Put on one zero, their energies agreed within 0.13 meV per atom in nine of ten, but about one magnetic run in fifty ended in another state."}, "notes": ["A learned potential took the relaxation's first steps, and DFT finished it. No distortion of lower symmetry was looked for, except any that an order of spins or orbitals brings, so the crystal may be unstable against one.", "The hull is built from a list of measured and predicted phases of these elements, in the same method. Most of those were relaxed by a learned potential and then loosely by DFT, which in a few left the potential's cell as it was.", "In our tests the cohesive energies of 22 transition metals missed by 0.4 eV per atom on average, and a compound carries its elements' errors in proportion.", "The states at the Fermi level are averaged over about 0.1 eV.", "Our list of phases has no other structure of this formula, so none was compared."], "structure": {"cell": {"a": 6.325}, "sites": [["Ti", "4a", 0, 0, 0], ["Rh", "4c", 0.25, 0.25, 0.25], ["Zn", "4d", 0.75, 0.75, 0.75], ["In", "4b", 0.5, 0.5, 0.5]], "relaxed_in": "r²SCAN", "before_relaxation": {"source": "a calculated one from the Alexandria database", "space_group": "F-43m", "cell": {"a": 6.379}, "sites": [["Ti", "4a", 0, 0, 0], ["Rh", "4c", 0.25, 0.25, 0.25], ["Zn", "4d", 0.75, 0.75, 0.75], ["In", "4b", 0.5, 0.5, 0.5]]}}, "values": {"formation_energy_eV_per_atom": -0.444, "energy_above_hull_meV_per_atom": 101, "cohesive_energy_eV_per_atom": 3.94, "band_gap_eV": 0.0, "states_at_fermi_level_per_eV_per_atom": 0.31, "unenhanced_sommerfeld_coefficient_mJ_per_K2_per_mol_of_atoms": 0.74, "density_g_per_cm3": 8.69, "volume_Å3_per_atom": 15.81, "magnetic_order": "none", "dimensions_of_bonding": 3, "is_polar": false, "nearest_neighbours_Å": {"Rh–In": 2.74, "Ti–Rh": 2.74, "Ti–Zn": 2.74}, "neighbours": {"Ti": "4 Rh at 2.74 Å, 4 Zn at 2.74 Å and 6 In at 3.16 Å", "Rh": "4 In at 2.74 Å, 4 Ti at 2.74 Å and 6 Zn at 3.16 Å", "Zn": "4 Ti at 2.74 Å, 4 In at 2.74 Å and 6 Rh at 3.16 Å", "In": "4 Rh at 2.74 Å, 4 Zn at 2.74 Å and 6 Ti at 3.16 Å"}, "lowest_mixture_of_other_formulas": [{"formula": "TiRh2Zn", "space_group": "Fm-3m", "share_of_atoms": 0.448, "formation_energy_eV_per_atom": -0.856, "structure_is_from": "the Materials Project"}, {"formula": "Ti2In5", "space_group": "P4/mbm", "share_of_atoms": 0.241, "formation_energy_eV_per_atom": -0.251, "structure_is_from": "the Materials Project"}, {"formula": "TiZn2", "space_group": "P6_3/mmc", "share_of_atoms": 0.207, "formation_energy_eV_per_atom": -0.29, "structure_is_from": "the Materials Project"}, {"formula": "RhIn3", "space_group": "P4_2/mnm", "share_of_atoms": 0.103, "formation_energy_eV_per_atom": -0.392, "structure_is_from": "the Materials Project"}], "energy_above_that_mixture_meV_per_atom": 101}, "notes_on_the_results": {"notes": ["The formation energy is relative to ω-Ti (lower in r²SCAN than its usual form), fcc Rh, hcp Zn and tetragonal In.", "No lower state came from starting with parallel or opposed spins."]}, "run_times": {"relaxation_and_ground_state": ["The learned potential PET-MAD, first guess at the structure, which DFT may not use (4 atoms): 13 s on 4 vCPUs (AMD EPYC).", "r²SCAN single point, 7 runs: from 5 s (4 atoms, 5×5×5 k-mesh, spin-polarised) to 16 s (8 atoms, 256 k-points, spin-polarised, light settings) on 4 vCPUs (Intel Xeon), summing to 62 s.", "r²SCAN relaxation, 2 runs (4 atoms): 7 s (9×9×9 k-mesh, 4 steps) and 12 s (15×15×15 k-mesh, 2 steps) on 4 vCPUs (Intel Xeon).", "r²SCAN single point with band energies (4 atoms, 9×9×9 k-mesh, bands at 132 k-points): 8 s on 4 vCPUs (Intel Xeon).", "Together these used 6.8 vCPU-minutes."]}}